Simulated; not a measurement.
{"formula": "K6LiFe24S26Cl", "space_group": "Pmm2", "property": "band gap", "method": {"name": "HSE06, without phonons or spin–orbit coupling", "program": "dft", "known_error": "In our tests on 44 magnetic insulators of 3d metals, HSE06 missed the measured gap, mostly an edge of absorption, by 0.7 eV on average, and was usually too wide."}, "notes": ["HSE06 can hold up moments and open a false gap in a compound that is really a metal, as many with one d electron or a mixed valence are.", "Coordinates of k are in the reciprocal axes of the conventional cell.", "The remaining notes are on the crystal's structure and ground state.", "r²SCAN can choose the wrong magnetic order, or give one to a crystal that really has none."], "structure": {"cell": {"a": 10.343, "b": 10.375, "c": 10.696}, "sites": [["K", "1a", 0, 0, 0], ["K", "1a", 0, 0, 0.4104], ["K", "2e", 0.3001, 0, 0.7042], ["K", "2g", 0, 0.2984, 0.7058], ["Li", "1d", 0.5, 0.5, 0.2039], ["Fe", "4i", 0.1259, 0.3731, 0.0717], ["Fe", "4i", 0.1257, 0.3736, 0.3395], ["Fe", "4i", 0.3737, 0.1253, 0.0753], ["Fe", "4i", 0.3741, 0.1249, 0.3366], ["Fe", "4i", 0.3744, 0.3748, 0.8372], ["Fe", "4i", 0.3746, 0.3746, 0.5747], ["S", "1b", 0, 0.5, 0.4758], ["S", "1b", 0, 0.5, 0.9361], ["S", "1c", 0.5, 0, 0.4718], ["S", "1c", 0.5, 0, 0.9382], ["S", "1d", 0.5, 0.5, 0.4384], ["S", "1d", 0.5, 0.5, 0.9715], ["S", "2e", 0.2483, 0, 0.2067], ["S", "2f", 0.2464, 0.5, 0.2055], ["S", "2f", 0.2509, 0.5, 0.7067], ["S", "2g", 0, 0.252, 0.2058], ["S", "2h", 0.5, 0.2494, 0.2064], ["S", "2h", 0.5, 0.2506, 0.7065], ["S", "4i", 0.2346, 0.2353, 0.9427], ["S", "4i", 0.2352, 0.2372, 0.469], ["Cl", "1a", 0, 0, 0.7047]], "relaxed_in": "r²SCAN", "starting_structure": "a measured one from the Crystallography Open Database"}, "values": {"band_gap_eV": 1.54, "gap_type": "direct", "valence_top_at": "zone-boundary point k = (0, 0.5, 0.5)", "conduction_bottom_at": "zone-boundary point k = (0, 0.5, 0.5)", "least_direct_gap_eV": 1.54}, "ground_state": {"method": "r²SCAN", "program": "dft", "energy_above_hull_meV_per_atom": 0, "band_gap_eV": 0.11, "magnetic_order": "ferrimagnetic"}, "notes_on_the_results": {"notes": ["Both edges belong to the spin of the negative moments.", "The valence bands are as high at the zone-boundary point k = (0.5, 0, 0.5), to within 0.01 eV.", "The remaining notes are on the crystal's structure and ground state.", "The crystal's structure is within 0.1 Å of space group P4/mmm.", "The crystal's relaxation began in space group Pm-3m with 58 atoms in the primitive cell, and didn't keep that symmetry.", "Its opposed Fe moments are equal, as in an antiferromagnet, and it counts as ferrimagnetic only because no symmetry relates their sites."]}, "run_times": {"this_property": ["HSE06 single point with band energies (58 atoms, 4 k-points, bands at 3 k-points, spin-polarised): 3.0 min on 32 vCPUs (Intel Xeon)."]}}